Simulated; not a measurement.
{"formula": "NiAuBi3", "space_group": "C2/m", "property": "Bader charges", "method": {"name": "r²SCAN, with Bader's analysis of the density", "program": "our DFT code", "known_error": "In our tests on over 100 crystals, our DFT code's and VASP's mean charges of an element differed by 0.01 e in the median, and by about 0.3 e at most, in perchlorates, where our DFT code's match a calculation with all the electrons."}, "notes": ["Sites are numbered by element in the order of the structure's list, and are given only where an element's atoms differ by 0.05 e or more.", "A Bader charge is not an oxidation state: in a salt it's usually smaller, and in an alloy it also counts how the atoms share the space.", "Our own script averages the atoms' charges, and gives any maximum of the density on a bond between two like atoms of a non-metal or metalloid to those atoms.", "Electrons between the atoms, as in an electride, count as an atom's unless the density has a maximum there.", "The values leave out spin–orbit coupling."], "structure": {"cell": {"a": 15.575, "b": 4.083, "c": 7.696, "beta": 92.59}, "sites": [["Ni", "4i", 0.206, 0, 0.0602], ["Au", "4i", 0.4017, 0, 0.4632], ["Bi", "4i", 0.0734, 0, 0.2775], ["Bi", "4i", 0.2448, 0, 0.7158], ["Bi", "4i", 0.3898, 0, 0.0839]], "relaxed_in": "r²SCAN", "starting_structure": "a calculated one from the Alexandria database"}, "values": {"mean_charges_e": {"Ni": -0.3, "Au": -0.56, "Bi": 0.29}, "charges_of_unlike_sites_e": {"Bi1": 0.32, "Bi2": 0.35, "Bi3": 0.19}, "mean_basin_volumes_Å3": {"Ni": 13.7, "Au": 25.9, "Bi": 27.5}}, "ground_state": {"method": "r²SCAN", "program": "our DFT code", "energy_above_hull_meV_per_atom": 30, "magnetic_order": "none"}, "notes_on_the_results": {"notes": ["The remaining notes are on the crystal's structure and ground state.", "Another structure of this formula, one from Alexandria in space group P2_1/m, lies 9 meV per atom below the crystal."]}, "run_times": {"this_property": ["Our DFT code, r²SCAN single point with Bader charges (10 atoms, 384 k-points): 17 s on 16 vCPUs (AMD EPYC)."]}}